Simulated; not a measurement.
{"material": "V3PN", "structure_type": "space group Cmcm", "space_group": "Cmcm (63)", "method": "Plane-wave PAW DFT, on a perfect, fully ordered crystal. r²SCAN, PBEsol and RPBE each relaxed it at 0 K within its space group, and searched its primitive cell for a lower electronic or magnetic state. Each keeps its own lattice. The main method is r²SCAN, whose lattice and moments any further method takes, with no such search. Spin–orbit coupling is left out unless it's named. The linearised Boltzmann equation was solved with harmonic phonons and their couplings from density-functional perturbation theory. It leaves out thermal expansion, anharmonicity, defects, and scattering by other electrons or by spins. A mean resistivity is that of the mean conductivity. A mean free path is the Fermi surface's ρλ over the resistivity, unless it's weighted by the current.", "lab_check": "This method missed its lab check. At room temperature the main method differed from the measured phonon-limited resistivities of 10 compounds by a factor of 1.6 on average (7 too low). Studies of one compound can differ by 70%. It differed from 16 less certain values, most of which include defects' resistance, by a factor of 1.9 on average (15 too low).", "conventional_cell_by_method": {"r²SCAN": {"a_A": 3.0991, "b_A": 9.656, "c_A": 7.3368}, "PBEsol": {"a_A": 3.0738, "b_A": 9.5984, "c_A": 7.3176}, "RPBE": {"a_A": 3.1264, "b_A": 9.8152, "c_A": 7.4055}}, "primitive_cell_in_r²SCAN": {"vectors_A": [[1.5495, -4.828, 0.0], [1.5495, 4.828, 0.0], [0.0, 0.0, 7.3368]], "fractional_sites": [["V", 0.9342, 0.0658, 0.25], ["V", 0.0658, 0.9342, 0.75], ["V", 0.6346, 0.3654, 0.0511], ["V", 0.3654, 0.6346, 0.5511], ["V", 0.6346, 0.3654, 0.4489], ["V", 0.3654, 0.6346, 0.9489], ["P", 0.2524, 0.7476, 0.25], ["P", 0.7476, 0.2524, 0.75], ["N", 0.0, 0.0, 0.0], ["N", 0.0, 0.0, 0.5]]}, "doubts": ["Some of these results are doubtful; see the notes after them."], "by_method": {"r²SCAN": {"resistivity_uohm_cm": {"295 K": {"along a": 59.9, "along b": 91.8, "along c": 50.5, "mean": 63.3}, "373 K": {"along a": 79.0, "along b": 122.0, "along c": 66.1, "mean": 83.4}, "673 K": {"along a": 152.0, "along b": 240.0, "along c": 121.0, "mean": 158.0}}, "at_295_K": {"mean_free_path_nm": {"along a": 1.65, "along b": 1.9, "along c": 1.94}, "current_weighted_mean_free_path_nm": {"along a": 2.02, "along b": 2.1, "along c": 2.16}}, "on_the_0_K_Fermi_surface": {"electron_phonon_coupling": 0.775, "transport_coupling": {"along a": 0.904, "along b": 0.746, "along c": 0.762}, "log_mean_phonon_meV": 23.3, "squared_plasma_energy_eV2": {"along a": 15.6, "along b": 8.62, "along c": 15.6}}}, "PBEsol": {"resistivity_uohm_cm": {"295 K": {"along a": 77.7, "along b": 114.0, "along c": 56.1, "mean": 76.0}, "373 K": {"along a": 98.3, "along b": 144.0, "along c": 70.4, "mean": 95.8}, "673 K": {"along a": 175.0, "along b": 259.0, "along c": 122.0, "mean": 168.0}}, "at_295_K": {"mean_free_path_nm": {"along a": 1.15, "along b": 1.43, "along c": 1.5}, "current_weighted_mean_free_path_nm": {"along a": 1.47, "along b": 1.64, "along c": 1.73}}, "on_the_0_K_Fermi_surface": {"electron_phonon_coupling": 1.3, "transport_coupling": {"along a": 1.27, "along b": 1.06, "along c": 1.19}, "log_mean_phonon_meV": 14.6, "squared_plasma_energy_eV2": {"along a": 14.9, "along b": 8.58, "along c": 17.5}}}, "RPBE": {"resistivity_uohm_cm": {"295 K": {"along a": 92.9, "along b": 139.0, "along c": 66.0, "mean": 90.6}, "373 K": {"along a": 117.0, "along b": 177.0, "along c": 83.5, "mean": 115.0}, "673 K": {"along a": 207.0, "along b": 316.0, "along c": 145.0, "mean": 201.0}}, "at_295_K": {"mean_free_path_nm": {"along a": 0.963, "along b": 1.26, "along c": 1.31}, "current_weighted_mean_free_path_nm": {"along a": 1.23, "along b": 1.41, "along c": 1.49}}, "on_the_0_K_Fermi_surface": {"electron_phonon_coupling": 1.23, "transport_coupling": {"along a": 1.32, "along b": 1.06, "along c": 1.13}, "log_mean_phonon_meV": 14.8, "squared_plasma_energy_eV2": {"along a": 14.2, "along b": 7.78, "along c": 16.9}}}}, "mean_resistivity_at_295_K": {"range_across_methods_as_percent_of_their_mean": 36.0, "over_copper's_in_the_same_functional": {"r²SCAN": 38.2, "PBEsol": 46.9, "RPBE": 48.6}}, "convergence_in_r²SCAN_at_295_K": {"meshes": {"electrons": [20, 20, 8], "phonons": [5, 5, 2], "scattering": [20, 20, 8]}, "compared_with": {"electrons": [28, 28, 12], "phonons": [7, 7, 3], "scattering": [28, 28, 12]}, "largest_change_of_the_resistivity_along_an_axis_percent": -0.2}, "notes_on_the_results": {"doubts": ["In PBEsol and RPBE the program warned that its phonons hadn't converged with their meshes.", "By 295 K its mean free path is as short as 1.2 nm, or a few atomic spacings, where the Boltzmann equation is unreliable."]}, "run_times": ["relaxation of the crystal, with no result as it ran out of memory: 368 s on 32 vCPUs (Intel Xeon).", "r²SCAN relaxation of the crystal, with a search for lower electronic states, in the DFT code (10 atoms): 43 s on one H100.", "PBEsol relaxation of the crystal, with a search for lower electronic states, in the DFT code (10 atoms): 191 s on 32 vCPUs (AMD EPYC 9755).", "RPBE relaxation of the crystal, with a search for lower electronic states, in the DFT code (10 atoms): 166 s on 32 vCPUs (AMD EPYC).", "r²SCAN phonons and phonon-limited resistivity, in the DFT code, 3 runs (10 atoms): 288 to 1,448 s each on one H100.", "PBEsol phonons and phonon-limited resistivity, in the DFT code, 2 runs (10 atoms): 156 to 224 s each on one H100.", "RPBE phonons and phonon-limited resistivity, in the DFT code, 2 runs (10 atoms): 157 to 216 s each on one H100."]}